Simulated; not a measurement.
{"formula": "Ba2PdSb2", "space_group": "C2/m", "property": "plasma frequency and Fermi velocity", "method": {"name": "r²SCAN+rVV10", "program": "The DFT code and BoltzTraP2 26.3.1", "known_error": "In our tests on 28 metals, its plasma frequencies missed the measured ones by 13% in the median and were mostly too high, most of all in the magnets Fe and FeSn, at 1.7 and 2.6 times the measured."}, "notes": ["BoltzTraP2 interpolated the bands from 481 irreducible k-points. The sums over the Fermi surface are at 300 K, without spin–orbit coupling. The plasma frequency is Drude's, unscreened. All electrons are taken to have one mean free path λ, which isn't calculated. Correlations that make electrons heavier are left out."], "values": {"plasma_frequency_eV": 1.97, "rms_fermi_velocity_1e5_m_per_s": 3.23, "resistivity_times_mean_free_path_1e-16_ohm_m2": 46.8, "lowest_plasma_frequency_eV": 0.94, "highest_plasma_frequency_eV": 2.99, "resistivity_times_mean_free_path_along_best_axis_1e-16_ohm_m2": 24.2, "resistivity_times_mean_free_path_along_worst_axis_1e-16_ohm_m2": 131}, "structure": {"cell": {"a": 12.696, "b": 4.523, "c": 12.416, "beta": 110.1}, "sites": [["Ba", "4i", 0.0806, 0, 0.3983], ["Ba", "4i", 0.3062, 0, 0.8627], ["Pd", "4i", 0.4247, 0, 0.187], ["Sb", "4i", 0.0439, 0, 0.9066], ["Sb", "4i", 0.3427, 0, 0.3557]], "relaxed_in": "r²SCAN+rVV10", "starting_structure": "a calculated one from the Alexandria database"}, "ground_state": {"method": "r²SCAN+rVV10", "program": "dft", "energy_above_hull_meV_per_atom": 41, "magnetic_order": "none"}, "notes_on_the_results": {"notes": ["The plasma frequency is 2.99 eV along b, 1.33 along a and 0.94 normal to the ab plane, with a root mean square of 1.97. On their own k-mesh, these sums have 0.48 states per eV and atom at the Fermi level.", "The resistivity times λ is 24.2 × 10⁻¹⁶ Ω m² along b, 65.6 at 5° from a and 131 at 5° from the normal to the ab plane, with a harmonic mean of 46.8."]}, "run_times": {"this_property": ["r²SCAN+rVV10 single point with band energies, 5 runs (10 atoms, 162 k-points): from 15 s (bands at 69 k-points) to 33 s (bands at 320 k-points) on 16 vCPUs, summing to 1.9 min.", "BoltzTraP2, band interpolation and Boltzmann transport, 3 runs (10 atoms, 7 bands): from 3 s (69 irreducible k-points) to 4 s (481 irreducible k-points) on 4 vCPUs, summing to 10 s.", "Together these used 32 vCPU-minutes."]}}